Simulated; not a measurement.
{"formula": "LaMg3Ru", "space_group": "P2_1/m", "property": "optical response and colour of a metal", "method": {"name": "r²SCAN", "program": "dft", "known_error": "In our tests on 21 metals, its reflectance near 633 nm missed the measured one by 4 percentage points in the median, but by 19 to 28 in copper, TiN and AuAl₂, and in an earlier test by 38 in VN."}, "notes": ["The spectrum is that of independent particles, without local fields or spin–orbit coupling. The free electrons' damping isn't calculated, but taken as 0.1 eV. The transitions between bands are smeared by 0.1 eV, and their lifetimes, which would smooth peaks and dips, are left out.", "A reflectance is a flat surface's at normal incidence, and the colour is that of its mirror reflection in daylight. They and ε are means over polarisations. The film is free-standing and has that mean ε, and the sunlight is AM1.5G. The sphere is far smaller than the wavelength, and a value for a range is a mean over photon energy.", "r²SCAN misplaces the f levels of La, so the transitions from or to them are unreliable.", "The lowest plasmon is taken as the first energy at which ε₁ rises through zero with an ε₂ under 2, or under 5 if that zero is sharp. The strongest peak of energy loss can lie far higher. Over 8 eV ε₁ often grazes zero, so the plasmon can be many eV wide, and another zero could have counted. Its energy hasn't been tested against measurement."], "values": {"unscreened_plasma_energy_of_free_electrons_eV": 2.76, "least_unscreened_plasma_energy_over_polarisations_eV": 2.29, "polarisation_of_plasmon_and_onset": "in the direction in which the crystal conducts best", "lowest_plasmon_eV": 10.96, "interband_onset_eV": null, "reflectance_percent": {"450 nm": 56, "550 nm": 56, "633 nm": 58, "650 nm": 59}, "permittivity_at_633_nm": {"ε1": -5.8, "ε2": 19}, "interband_ε2": {"0.5 eV": 80, "0.75 eV": 60, "1 eV": 43, "1.25 eV": 33, "1.5 eV": 25, "2 eV": 18, "3 eV": 12, "5 eV": 4.9}, "plasmonic_quality_−ε1/ε2_at_633_nm": 0.31, "colour_CIELAB": {"L*": 80, "a*": 2, "b*": 0, "C*": 2}, "sunlight_absorbed_by_an_opaque_piece_percent": 38, "daylight_through_a_10_nm_film_percent": 26, "width_of_hyperbolic_range_eV": 0.0, "absorption_of_a_small_sphere_in_water_um2_per_um3": {"400 to 700 nm": 18, "700 to 1350 nm": 5.3}, "mean_interband_ε2_from_800_to_2500_nm": 46}, "structure": {"cell": {"a": 5.393, "b": 6.133, "c": 7.292, "beta": 104.48}, "sites": [["La", "2e", 0.0722, 0.25, 0.4101], ["Mg", "2e", 0.025, 0.25, 0.8925], ["Mg", "4f", 0.4816, 0.5015, 0.2069], ["Ru", "2e", 0.6924, 0.25, 0.5234]], "relaxed_in": "r²SCAN", "starting_structure": "a calculated one from the Alexandria database"}, "ground_state": {"method": "r²SCAN", "program": "dft", "energy_above_hull_meV_per_atom": 34, "magnetic_order": "none"}, "notes_on_the_results": {"notes": ["The free electrons' plasma energy is 2.76 eV (3.0 at 48° from a, 2.9 along b and 2.3 at 34° from c). The plasmon is given for light polarised in the direction in which the crystal conducts best. With the transitions between bands, the lowest plasmon lies at 10.96 eV, where that polarisation's ε₁ rises through zero and ε₂, with the free electrons' part, is 0.84.", "For light polarised in the direction in which the crystal conducts best, the ε₂ of the transitions between bands is already over 1 at 0.3 eV, the lowest energy that is looked at, so no onset is given. A clear window, in which it stays under 1 just above the plasmon, is looked for only where the plasmon lies under 5 eV.", "At 633 nm, by axis, ε is −12 + 22i at 11° from c, −3.6 + 20i at 25° from a and −2.2 + 14i along b. Depending on the polarisation, the reflectance runs from 51 to 64%, a contrast of 13 points.", "The absorption of a small sphere of it in water has no strong, clear peak between 0.5 and 5 eV, but rises to 109 μm² per μm³ by 5 eV. The sphere's plasmon needs ε₁ near −3.5 and a small ε₂.", "From 0.3 eV, the lowest energy that is looked at, to 1.09 eV, ε₁ is negative for one polarisation and positive for another. But to count as hyperbolic it has to be larger in size than ε₂ in both, and no such range is 0.05 eV wide. Within that stretch it comes nearest at 0.67 eV, where ε is −25 + 84i along b and 18 + 67i at 8° from c."]}, "run_times": {"this_property": ["r²SCAN single point with independent-particle optics (10 atoms, 240 k-points, 120-point k-mesh for the optics, 158 bands, k·p interpolation between the k-points): 1.9 min on 4 vCPUs (AMD EPYC)."]}}